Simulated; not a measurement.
{"formula": "Li2S", "space_group": "Pnma", "property": "orbital make-up of the electronic states", "method": {"name": "r²SCAN, with Löwdin's projections of the states", "program": "our DFT code", "known_error": "In our tests on 61 crystals, our DFT code and VASP agreed within 0.05 eV on a centre and 1 point on a share nine times in ten, but another choice of orbitals often changes a share by 10 to 60% of itself, and typically moves a centre by 0.1 eV, or by 0.3 for an early metal's d and 0.7 for a metal's p."}, "notes": ["Our DFT code projects the states on free atoms' orbitals, made orthogonal by Löwdin's method, and our own script averages over energy, so counts and shares are approximate.", "A shell's centre is the mean energy of the middle 80% of its filled states, over all its element's atoms, and its marks are the means around their 10% and 90% points. Its count includes its share of the bonds, so a formally empty shell has one too.", "Energies are from the valence-band top, and states are counted down to −17 eV. A shell may have gaps between its marks, so its centre is a mean and needn't be a level. Weight in a distant band can pull a mark far out, and the centre too.", "The shares of the highest filled and the lowest empty state are means over any states that are degenerate with them. Those within 0.3 eV can differ, since a flatter band nearby can outweigh that state.", "The remaining notes are on the crystal's structure and ground state.", "A real form can lie above another if it is made at high pressure or temperature. DFT can also misrank two forms, as r²SCAN puts rutile above anatase, and hcp Co above bcc.", "The gap in r²SCAN is typically 20 to 30% too narrow, by our tests."], "caution": "Some of these results are doubtful; see the notes after them.", "values": {"filled_shells": {"S 3p": {"electrons_per_atom": 5.4, "centre_eV": -1.56, "lower_mark_eV": -2.8, "upper_mark_eV": -0.5}}, "shares_within_0.3_eV_of_the_valence_band_top_percent": {"S 3p": 98, "the rest": 2}, "shares_within_0.3_eV_of_the_conduction_band_bottom_percent": {"S 3p": 2, "the rest": 98}, "shares_of_the_highest_filled_state_percent": {"S 3p": 99, "the rest": 1}, "shares_of_the_lowest_empty_state_percent": {"S 3p": 1, "the rest": 99}}, "structure": {"cell": {"a": 6.292, "b": 3.802, "c": 7.223}, "sites": [["Li", "4c", 0.0205, 0.25, 0.1647], ["Li", "4c", 0.1409, 0.25, 0.5724], ["S", "4c", 0.255, 0.25, 0.8907]], "relaxed_in": "r²SCAN", "starting_structure": "a calculated one from the Materials Project"}, "ground_state": {"method": "r²SCAN", "program": "our DFT code", "energy_above_hull_meV_per_atom": 60, "magnetic_order": "none"}, "notes_on_the_results": {"notes": ["The rest of the states lies in shells that aren't named, such as most elements' outer s, or in no orbital, as between the atoms. At the conduction-band bottom it is so large that the named shells are a poor description. Most metals' empty p shells aren't projected on, so their neighbours' counts and shares take in part of that weight.", "The remaining notes are on the crystal's structure and ground state.", "The crystal lies 60 meV per atom above another structure of this formula, a measured one (COD 1539542) in space group Fm-3m."]}, "run_times": {"this_property": ["Our DFT code, r²SCAN single point with density of states (12 atoms, 112 k-points, 1,080-point k-mesh for the density of states): 9 s on 16 vCPUs (AMD EPYC)."]}}